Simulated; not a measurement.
{"formula": "Cu2HgSnS4", "space_group": "I-42m", "property": "dilute substitutional solute", "of": {"solute": "Pd"}, "method": {"name": "r²SCAN supercell, relaxed in a fixed cell and corrected for its strain", "program": "dft", "known_error": "In pure non-magnetic metals, plain r²SCAN missed 22 measured heats of solution by 0.13 eV on average and up to 0.5, 32 changes of volume by 0.6 Å³ and up to 3.8, with transition metals' the worst, and 18 bindings with a vacancy by 0.07 eV and up to 0.2, and all three heats at saturation were 0.3 to 0.7 eV too high; no compound was checked."}, "notes": ["One atom of Pd took the place of one of Hg or Cu or S or Sn in a supercell of 48 atoms that repeats every 10.4 Å, and the atoms were relaxed in the fixed cell. Each of four unlike sites was calculated.", "The values leave out spin–orbit coupling.", "The remaining notes are on the crystal's structure and ground state.", "r²SCAN puts Cu's and Ag's filled d levels too high, so such a compound's gap is typically 0.6 to 1.1 eV too narrow, and can close."], "caution": "Some of these results are doubtful; see the notes after them.", "structure": {"cell": {"a": 5.587, "c": 10.934}, "sites": [["Cu", "4d", 0, 0.5, 0.25], ["Hg", "2a", 0, 0, 0], ["Sn", "2b", 0, 0, 0.5], ["S", "8i", 0.2399, 0.2399, 0.3588]], "relaxed_in": "r²SCAN", "starting_structure": "a calculated one from the Materials Project"}, "values": {"replaces": "Hg", "heat_of_solution_from_its_element_eV": 0.56, "chemical_potential_of_the_replaced_atom_for_that_heat_from_its_element_eV": 0.0, "heat_of_solution_at_saturation_eV": 1.21, "change_of_volume_Å3_per_solute_atom": -10.4, "solute_moment_μB": 0.5}, "ground_state": {"method": "r²SCAN", "program": "dft", "energy_above_hull_meV_per_atom": 6, "magnetic_order": "none"}, "notes_on_the_results": {"notes": ["Its heat of solution on Hg is 0.56 eV, counted from fcc Pd (space group Fm-3m, ferromagnetic in r²SCAN, unlike the real metal; the moments lower that metal by about 10 meV per Pd atom). That is for the growth of the host that favours the solute most, with a chemical potential, counted from the element at 0 K, of 0.00 eV for Hg, in equilibrium with elemental Hg. The heat would be 0.65 eV on Cu, 0.96 eV on S and 0.97 eV on Sn, in the growth that favours each. At saturation the heat on Hg is 1.21 eV, with chemical potentials, counted from the elements at 0 K, of −0.66 eV for Pd and 0.00 eV for Hg, in equilibrium with elemental Hg and solid PdHg₄ (structure by analogy). That heat depends on how stable solid PdHg₄ really is, for which only a predicted structure was used. The higher the heat at saturation, the less dissolves.", "With the Pd on Hg, relaxing moves the nearest atoms: 4 S by 0.15 Å inwards on average. The Pd ends 0.03 Å off the site, and as nearest neighbours has 4 S at 2.42 Å. By the cell's stress and the host's bulk modulus, each atom of Pd would shrink the crystal by 10.4 Å³, or 49% of a mean atom's volume. For the fixed cell's strain, 0.02 eV has been taken off its energy there. The Pd has a moment of 0.46 μB. A real solute's may fluctuate or be screened, which this calculation can't show, and its size and heat depend on it. The cell has a net moment of 1.33 μB, along the solute's.", "On Cu the Pd would change the volume by +3.8 Å³, ends 0.58 Å off the site, has a moment of 0.37 μB, and has 4 S at 2.34 to 2.64 Å. On S it would change the volume by −5.3 Å³, ends 0.72 Å off the site, has next to no moment, and has 1 Sn at 2.56 Å, 2 Cu at 2.60 Å and 1 Hg at 2.63 Å. On Sn it would change the volume by −11.9 Å³, has next to no moment, and has 4 S at 2.36 Å.", "No site between the atoms was calculated. Each cell was relaxed again after the Pd had been pushed 0.3 Å off its place, so that no symmetry could hold it. That gained no more than 0.02 eV. A lower form may still have been missed. Zero-point motion and the entropy of vibrations are left out.", "Only the neutral solute was calculated. The host's bands only touch or overlap slightly, so the real crystal may have a gap, and a charged solute may then cost less."]}, "run_times": {"this_property": ["Choice of a supercell: 4 s on 16 vCPUs (AMD EPYC).", "r²SCAN single point (8 atoms, 1,050 k-points): 28 s on 16 vCPUs (AMD EPYC).", "r²SCAN single point, 10 runs: from 32 s (8 atoms, 1,050 k-points) to 10 min (48 atoms, 175 k-points, spin-polarised) on 16 vCPUs (AMD EPYC), summing to 34 min.", "r²SCAN relaxation in a fixed cell, 14 runs (48 atoms, 3×3×3 k-mesh): from 48 s (5 steps) to 6.9 min (spin-polarised, 11 steps) on 16 vCPUs, summing to 30 min.", "Together these used 17 vCPU-hours.", "Its runs, timed or not, include those on the perfect crystal, but not any shared ones behind its elements' energies and its competing phases."]}}